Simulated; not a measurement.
{"formula": "La6AuTe5", "space_group": "C2/m", "property": "Bader charges", "method": {"name": "r²SCAN+rVV10, with Bader's analysis of the density", "program": "our DFT code", "known_error": "In our tests on over 100 crystals, our DFT code's and VASP's mean charges of an element differed by 0.01 e in the median, and by about 0.3 e at most, in perchlorates, where our DFT code's match a calculation with all the electrons."}, "notes": ["A Bader charge is not an oxidation state: in a salt it's usually smaller, and in an alloy it also counts how the atoms share the space.", "Our own script averages the atoms' charges, and gives any maximum of the density on a bond between two like atoms of a non-metal or metalloid to those atoms.", "Electrons between the atoms, as in an electride, count as an atom's unless the density has a maximum there.", "The values leave out spin–orbit coupling."], "structure": {"cell": {"a": 7.9, "b": 13.637, "c": 7.866, "beta": 109.63}, "sites": [["La", "4i", 0.2375, 0, 0.753], ["La", "8j", 0.2382, 0.1597, 0.2385], ["Au", "2a", 0, 0, 0], ["Te", "2d", 0, 0.5, 0.5], ["Te", "4g", 0, 0.3354, 0], ["Te", "4h", 0, 0.1749, 0.5]], "relaxed_in": "r²SCAN+rVV10", "starting_structure": "a calculated one from the Alexandria database"}, "values": {"mean_charges_e": {"La": 1.53, "Au": -2.1, "Te": -1.42}, "mean_basin_volumes_Å3": {"La": 24.4, "Au": 40.5, "Te": 42.4}}, "ground_state": {"method": "r²SCAN+rVV10", "program": "our DFT code", "energy_above_hull_meV_per_atom": 0, "magnetic_order": "none"}, "run_times": {"this_property": ["Our DFT code, r²SCAN+rVV10 single point with Bader charges (12 atoms, 294 k-points): 35 s on 16 vCPUs (AMD EPYC)."]}}